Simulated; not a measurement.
{"formula": "NH4CsF2", "space_group": "Pnma", "property": "point defect", "of": {"defect": "F on N's site"}, "method": {"name": "DD-RSH-CAM supercell at one k-point, with the atoms held where r²SCAN left them after a search in PBEsol, and corrected for its size", "program": "VASP 6.6.1, with our DFT code for the band gap and the permittivities, and pydefect 0.10.1 for the correction"}, "notes": ["Charges from +2 to 0 were calculated, in a supercell of 128 atoms whose images lie 11.0 Å apart. There, at one mean-value k-point, away from Γ, VASP relaxed twelve defect structures with PBEsol, and then, with r²SCAN, the best at each charge that the defect held. A relaxation stops, often at its first step in the second functional, once it is predicted to gain under 4 meV more in the first or 8 meV in the second, and that gain is counted. One that runs out of steps may have up to 50 meV left. The size correction (after Kumagai and Oba) uses a static permittivity of 6.5 to 9.2 by axis.", "Only the nearest neighbours are listed, so longer bonds may be left out.", "In our tests on seven alkali halides, DD-RSH-CAM's gap was within 0.45 eV of the measured one in five, and 0.8 and 1.3 eV too wide in the two fluorides. So this gap may be too wide, and levels may lie nearer one edge or both than is given.", "The remaining notes are on the crystal's structure and ground state.", "The gap in r²SCAN is typically 20 to 30% too narrow, by our tests."], "caution": "Some of these results are doubtful; see the notes after them.", "structure": {"cell": {"a": 7.189, "b": 4.139, "c": 13.622}, "sites": [["Cs", "4c", 0.1084, 0.25, 0.1444], ["N", "4c", 0.3574, 0.25, 0.8934], ["H", "4c", 0.2658, 0.25, 0.8331], ["H", "4c", 0.4895, 0.25, 0.8639], ["H", "8d", 0.1698, 0.545, 0.4361], ["F", "4c", 0.1365, 0.25, 0.7398], ["F", "4c", 0.2593, 0.25, 0.4984]], "relaxed_in": "r²SCAN", "starting_structure": "a calculated one from the Materials Project"}, "values": {"host_band_gap_eV": 11.54, "stable_charges": [2, 0], "further_charges_may_be_stable": true, "transition_levels": [{"charges": "+2/0", "above_valence_band_eV": 7.37, "below_conduction_band_eV": 4.18}]}, "ground_state": {"method": "r²SCAN", "program": "our DFT code", "energy_above_hull_meV_per_atom": 0, "magnetic_order": "none"}, "notes_on_the_results": {"notes": ["VASP then ran DD-RSH-CAM on three of the defect's structures and on the perfect cell, with the atoms held. Those are the states that were stable in r²SCAN or might become so, and the hybrid hasn't tested any other charge. The valence-band top is the perfect cell's highest level, moved by r²SCAN's step from its k-point to the true top, and the gap of 11.5 eV is DD-RSH-CAM's by our DFT code. DD-RSH-CAM's share of exact exchange falls from 100% at short range to 47% at long range, which is the inverse of the crystal's electronic permittivity, and is half way between at 0.4 Å.", "As the Fermi level rises through the gap, the defect's charge goes from +2 to 0. (+2/0) lies 7.37 eV above the valence-band top and 4.18 eV below the conduction-band bottom. It takes more than one electron at once (negative U), and there the charge +1 lies 2.53 eV higher. No negative state was found to be stable in the gap.", "Counting from the valence-band top, the study from r²SCAN's energies, in HSE06's gap of 7.7 eV, has (+2/0) at 4.30 eV. That puts (+2/0) 3.42 eV below HSE06's conduction-band bottom.", "At a charge of +2, it has 3 H at 1.35 to 1.42 Å, where N had 4 H at 1.04 Å (of which 1 H is now 2.66 Å away), and lies 0.7 Å off the site, and one H atom has moved 1.1 Å away from the defect's site. At a charge of 0, it has 2 H at 1.24 to 1.32 Å, where N had 4 H at 1.04 Å (of which 2 H are now 2.54 to 2.85 Å away), and lies 1.5 Å off the site, and 5 H atoms have moved 0.7 to 0.9 Å off their sites.", "At a charge of +2, DD-RSH-CAM leaves a force of 1.7 eV/Å, net of any in the perfect cell, on an atom, so that state might gain up to some tenths of an eV by relaxing.", "No run was made at a negative charge, since the search stops where PBEsol shows no level of the defect's own for more electrons, so such a state isn't ruled out."], "on_the_method": {"known_error": "This sort of defect wasn't checked systematically, but donors' levels deeper than 0.1 eV were 0.4 eV from measured ones on average, and anion vacancies' 0.2 eV."}}, "run_times": {"this_property": ["Our DFT code, r²SCAN DFPT permittivity and Born charges with their ground state (32 atoms, 24 k-points, further k-points of its own for the field's response): 14 s on 16 vCPUs (AMD EPYC).", "Our DFT code, RPA@r²SCAN dielectric matrix at one q-point with its ground state (32 atoms, 2 k-points, 1,691 empty bands, 150 eV screening cutoff): 65 s on 16 vCPUs (AMD EPYC).", "Our DFT code, DD-RSH-CAM single point (32 atoms, 18 k-points): 63 s on 16 vCPUs (AMD EPYC).", "Our DFT code, DD-RSH-CAM's screened stand-in single point with band energies (32 atoms, 18 k-points, bands at 1 k-point): 93 s on 16 vCPUs (AMD EPYC).", "Our DFT code, r²SCAN single point (32 atoms, 24 k-points): 13 s on 4 vCPUs (AMD EPYC).", "Our DFT code, r²SCAN single point (32 atoms, 96 k-points): 8 s on 16 vCPUs (AMD EPYC).", "Our DFT code, HSE06 single point with band energies (32 atoms, 18 k-points, bands at 1 k-point): 39 s on 16 vCPUs (AMD EPYC).", "Our DFT code, r²SCAN single point with band energies (32 atoms, 48 k-points, bands at 4 k-points): 22 s on 4 vCPUs (AMD EPYC).", "Our DFT code, r²SCAN DFPT Γ-point phonons, permittivity and Born charges with their ground state (32 atoms, 24 k-points, further k-points of its own for the field's response): 57 s on 16 vCPUs (AMD EPYC).", "pydefect, finite-size charge corrections, 11 runs: 2 to 3 s each on 4 vCPUs (AMD EPYC), summing to 27 s.", "Its runs, timed or not, include those on the perfect crystal, and the semilocal search for the defect's structures."]}}